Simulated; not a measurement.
{"series": "On bare amorphous HfO₂, one Hf atom takes one OCH₃ after another", "what_changes": "their number", "about": "These values are gathered from the members' own records, and the series may have further members that aren't given here. A pair of members is compared in the methods that have both. The methods disagree on it if two put it in opposite orders, each by more than any stated margin, and it's otherwise too close to tell if one is within that margin. Signs are counted likewise. A percentage is null where the mean size is within the margin. Agreement between methods doesn't show that they're right.", "quantities": [{"quantity": "the energy to take up the last ligand from its acid, in eV", "methods_and_checks": ["A model of a step in thermal atomic layer etching. Materials and reagents are varied systematically, so this pair needn't be a known or workable etch. Each value is the energy of its equation's right side less the left, so a large positive one is a very unfavourable step. What isn't in square brackets is a gas. Each gas is the one written molecule, though some would condense or form dimers, as those of Al and Ga do strongly. Plane-wave PAW DFT, with no zero-point terms. Learned potentials proposed the structures, r²SCAN+rVV10 converged them, and any other method is a single point on those. RPBE has no dispersion term, so can put a state that dispersion binds, as it does a large adsorbed molecule, far too high. This sort missed our check against whether acetylacetone etches oxide powders continuously, a little or not at all, which tests only an order. Over 9 cases, the energy of an atom's whole removal from one flat face in r²SCAN+rVV10 put 7 of 20 like pairs (35%) in the measured order, where the mark was 75% and chance gives 50%. So these energies alone don't tell which oxides an acid etches. No other acid was tested. Split afterwards, 4 of 6 pairs of one valence were right, but only 3 of the other 14. The likely reason is that these energies lack the entropy of the gas that is used up, and so favour a metal that takes more ligands. With two or more ligands on the atom, one search alone can miss a far lower form. "], "members": [{"member": "1", "note": "[surface] + CH₃OH → [Hf with 1 OCH₃, 1 H]. Its own record lists a doubt.", "r²SCAN+rVV10": -2.43, "HSE06-D3(BJ)": -2.42, "rev-vdW-DF2": -2.18, "RPBE": -1.45, "ωB97M-V": -2.49}, {"member": "2", "note": "[Hf with 1 OCH₃, 1 H] + CH₃OH → [Hf with 2 OCH₃, 2 H]. With 2 OCH₃, 1 of the surface's own O has changed site. That state's energy includes this, on which the methods can differ much. Its own record lists a doubt.", "r²SCAN+rVV10": -1.61, "HSE06-D3(BJ)": -1.52, "rev-vdW-DF2": -1.36, "RPBE": -0.47, "ωB97M-V": -1.6}, {"member": "3", "note": "[Hf with 2 OCH₃, 2 H] + CH₃OH → [Hf with 3 OCH₃, 3 H]. With 2 OCH₃, 1 of the surface's own O has changed site. That state's energy includes this, on which the methods can differ much. With 3 OCH₃, 1 of the surface's own O has changed site. That state's energy includes this, on which the methods can differ much. Its own record lists a doubt.", "r²SCAN+rVV10": -0.99, "HSE06-D3(BJ)": -0.82, "rev-vdW-DF2": -0.73, "RPBE": 0.37, "ωB97M-V": -1.01}, {"member": "4", "note": "[Hf with 3 OCH₃, 3 H] + CH₃OH → [Hf with 4 OCH₃, 4 H]. With 3 OCH₃, 1 of the surface's own O has changed site. That state's energy includes this, on which the methods can differ much. With 4 OCH₃, 1 of the surface's own O has changed site. That state's energy includes this, on which the methods can differ much. By a learned potential, the surface with 4 OCH₃ on its Hf atom and 4 H on its O atoms is metastable by about 0.3 eV. Its own record lists a doubt.", "r²SCAN+rVV10": -0.7, "HSE06-D3(BJ)": -0.59, "rev-vdW-DF2": -0.53, "RPBE": 0.24, "ωB97M-V": -0.63}], "agreement": {"margin": 0.03, "all methods but RPBE": {"on_each_member's_sign": {"agree": 4, "disagree": 0}, "on_each_pair's_order": {"agree": 6, "disagree": 0}}, "all methods": {"on_each_member's_sign": {"agree": 2, "disagree": 2}, "on_each_pair's_order": {"agree": 5, "disagree": 1}}, "HSE06-D3(BJ) against r²SCAN+rVV10": {"on_each_member's_sign": {"agree": 4, "disagree": 0}, "on_each_pair's_order": {"agree": 6, "disagree": 0}, "mean_difference": 0.095, "mean_absolute_difference_as_percent_of_the_mean_size": 6.6, "mean_absolute_difference_in_changes_between_members_as_percent_of_their_mean_size": 8.6}, "rev-vdW-DF2 against r²SCAN+rVV10": {"on_each_member's_sign": {"agree": 4, "disagree": 0}, "on_each_pair's_order": {"agree": 6, "disagree": 0}, "mean_difference": 0.232, "mean_absolute_difference_as_percent_of_the_mean_size": 16.2, "mean_absolute_difference_in_changes_between_members_as_percent_of_their_mean_size": 4.6}, "ωB97M-V against r²SCAN+rVV10": {"on_each_member's_sign": {"agree": 4, "disagree": 0}, "on_each_pair's_order": {"agree": 6, "disagree": 0}, "mean_difference": 0.0, "mean_absolute_difference_as_percent_of_the_mean_size": 2.8, "mean_absolute_difference_in_changes_between_members_as_percent_of_their_mean_size": 7.2}, "RPBE against r²SCAN+rVV10": {"on_each_member's_sign": {"agree": 2, "disagree": 2}, "on_each_pair's_order": {"agree": 5, "disagree": 1}, "mean_difference": 1.1, "mean_absolute_difference_as_percent_of_the_mean_size": 77.1, "mean_absolute_difference_in_changes_between_members_as_percent_of_their_mean_size": 24.4}}}]}